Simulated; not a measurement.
{"formula": "ZrMn6AlSn5", "space_group": "P-6m2", "property": "magnetic ground state among collinear orders", "method": {"name": "r²SCAN", "program": "dft", "known_error": "On metals of V to Ni other than oxides and halides in our tests, it told rightly whether a magnet has a net moment or is an antiferromagnet in 82 of 96, made strong magnets' net moments 14% too large on average, and gave moments to 13 of 22 that have no magnetic order. Its competing phases and elements may have used any of our builds. Put on one zero, their energies agreed within 0.13 meV per atom in nine of ten, but about one magnetic run in fifty ended in another state."}, "notes": ["The moments are spins alone, and a site's is that within a sphere whose radius is about 0.4 of its atom's shortest bond.", "A label such as Sn1 counts that element's sites, in the structure's order.", "The values with spin–orbit coupling rest on a further run, with no atom moved and the spins started along c. All the others leave it out.", "Plain r²SCAN's moments in the antiferromagnetic metals that we tested were about right where the measured ones are large, but 1 to 2 μB too high where those are about 2 μB or less. Plain r²SCAN also gives moments, small or large, to many metals that have no magnetic order.", "r²SCAN's large moments on Mn made several metals' volumes over 5% too large in our tests."], "caution": "Some of these results are doubtful; see the notes after them.", "values": {"magnetic_order": "antiferromagnetic", "kind_of_order_is_decided_in_this_method": true, "net_moment_μB_per_formula_unit": 0.0, "site_moments_μB": {"Mn": [3.5, -3.5], "Sn1": [0.1, -0.1], "Sn3": [0.06, -0.06], "Sn4": [0.06, -0.06]}, "with_spin_orbit": {"sizes_of_spin_moments_μB": {"Mn": 3.49}}, "without_it_on_the_same_k_points": {"sizes_of_spin_moments_μB": {"Mn": 3.49}}, "list_of_orders": [{"order": "the ground state's order (spins opposed in 2/3 of the Mn–Mn pairs at 2.81 Å, all at 4.33 Å and none at 4.69 Å)", "energy_meV_per_magnetic_atom": -16.6}, {"order": "spins opposed in none of the Mn–Mn pairs at 2.81 Å, all at 4.33 Å and none at 4.69 Å", "energy_meV_per_magnetic_atom": -16.2}, {"order": "parallel spins on Mn with Zr opposed", "energy_meV_per_magnetic_atom": 0}, {"order": "spins opposed in none of the Mn–Mn pairs at 2.81 Å, all at 4.33 Å and all at 4.69 Å", "energy_meV_per_magnetic_atom": 11.3}]}, "structure": {"cell": {"a": 5.492, "c": 9.015}, "sites": [["Zr", "1a", 0, 0, 0], ["Mn", "6n", 0.4966, 0.5034, 0.24], ["Al", "1c", "1/3", "2/3", 0], ["Sn", "1d", "1/3", "2/3", 0.5], ["Sn", "1e", "2/3", "1/3", 0], ["Sn", "1f", "2/3", "1/3", 0.5], ["Sn", "2g", 0, 0, 0.3307]], "relaxed_in": "r²SCAN", "starting_structure": "a calculated one, made by putting other elements into a structure from the Materials Project or the Crystallography Open Database and relaxing it with the learned potential PET-OMat"}, "ground_state": {"method": "r²SCAN", "program": "dft", "energy_above_hull_meV_per_atom": 21}, "notes_on_the_results": {"notes": ["By their coarse meshes of k-points, the list's energies can be several meV off.", "Spins are parallel out to 2.69 Å, and opposed in 2/3 of the Mn–Mn pairs at 2.80 Å.", "This is the lowest state found from 14 collinear starts. The list's distances and energies, per Mn, are from rougher runs with fewer k-points, on the structure relaxed from parallel spins. With the two compared states relaxed and with the full k-points, this state lies 26 meV per Mn below parallel spins. The list leaves out further states, from +22 up.", "In its magnetic order, a distortion strains the crystal by up to 0.5% and shifts atoms by up to 0.06 Å, which is averaged out in the structure that is given."]}}